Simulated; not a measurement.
{"formula": "SrB2S4", "space_group": "P2_1/c", "property": "Seebeck coefficient against doping and temperature", "of": {"carriers": "electrons"}, "method": {"name": "Boltzmann equation at a constant relaxation time, on HSE06's bands with spin–orbit coupling, as our own script fitted them to its levels and r²SCAN's", "program": "The DFT code and BoltzTraP2 26.3.1", "known_error": "In our only tests with gaps over 1 eV in r²SCAN, on three oxides and TiCoSb, whose gaps reach 2.2 eV, it fell short of all 14 measured coefficients, typically by a third. Our checks add no k-points between the lines that a note describes, so a value can occasionally be off by several times what they show, above all where many bands cross near an edge, as in a supercell."}, "notes": ["Each mass is that of one parabolic band with as many electrons and the same conductivity or Seebeck coefficient.", "The values without an axis are for grains of all orientations side by side. In so low a symmetry the axes are the conductivity's principal ones, which are found anew at each doping and temperature.", "While one sign of carrier conducts, the coefficient depends on how the relaxation time changes with energy, and not on its length. The second set of values has scattering in proportion to the density of states, which in doped crystals missed measurements by more, nearly always falling short, and sometimes had the wrong sign.", "The highest power factor is sought among the dopings of 10¹⁷ to 10²¹ per cm³ that give the coefficient the carriers' own sign, and leave the Fermi level within 0.5 eV of the gap.", "Doping only moves the Fermi level in the static crystal's bands, which is crude at 10²¹ per cm³. Phonon drag and polarons are left out, and whether the crystal can be so doped or so heated isn't calculated.", "The remaining notes are on the crystal's structure and ground state.", "The gap in r²SCAN is typically 20 to 30% too narrow, by our tests."], "values": {"net_doping_per_cm3": [1e+18, 1e+19, 1e+20, 1e+21], "seebeck_coefficient_microvolt_per_K": {"300 K": [-608, -411, -224, -79], "600 K": [-704, -506, -310, -126], "900 K": [-743, -545, -347, -152]}, "seebeck_coefficient_with_scattering_by_density_of_states_microvolt_per_K": {"300 K": [-514, -318, -143, -13], "600 K": [-632, -434, -240, -76], "900 K": [-694, -496, -300, -120]}, "seebeck_coefficient_by_axis_microvolt_per_K": {"best conducting": {"300 K": [-614, -416, -229, -77], "600 K": [-704, -506, -310, -123], "900 K": [-741, -542, -344, -148]}, "second": {"300 K": [-608, -410, -217, null], "600 K": [-696, -498, -302, null], "900 K": [-741, -542, null, null]}, "third": {"300 K": [-595, -399, -222, -96], "600 K": [-714, -516, -321, -140], "900 K": [-751, -553, -355, -158]}}, "conductivity_over_relaxation_time_1e18_per_ohm_m_s": {"300 K": [0.017, 0.17, 1.6, 11], "600 K": [0.011, 0.11, 1.1, 8.3], "900 K": [0.0081, 0.081, 0.79, 6.6]}, "conductivity_over_relaxation_time_by_axis_1e18_per_ohm_m_s": {"best conducting": {"300 K": [0.024, 0.24, 2.3, 16], "600 K": [0.016, 0.16, 1.5, 12], "900 K": [0.012, 0.12, 1.1, 9.4]}, "second": {"300 K": [0.016, 0.16, 1.6, null], "600 K": [0.01, 0.1, 0.97, null], "900 K": [0.0072, 0.072, null, null]}, "third": {"300 K": [0.011, 0.11, 0.97, 7.0], "600 K": [0.0072, 0.072, 0.7, 5.7], "900 K": [0.0055, 0.055, 0.54, 4.7]}}, "fermi_level_above_the_conduction_band_bottom_eV": {"300 K": [-0.11, -0.05, 0.02, 0.12], "600 K": [-0.3, -0.18, -0.06, 0.08], "900 K": [-0.51, -0.33, -0.15, 0.05]}, "conductivity_mass_in_electron_masses": {"300 K": [1.7, 1.7, 1.8, 2.6], "600 K": [2.5, 2.6, 2.6, 3.4], "900 K": [3.5, 3.5, 3.6, 4.3]}, "seebeck_mass_in_electron_masses": {"300 K": [2.4, 2.4, 2.5, 2.7], "600 K": [2.6, 2.6, 2.6, 2.4], "900 K": [2.3, 2.3, 2.3, 2.1]}, "highest_power_factor_over_relaxation_time_1e10_W_per_m_K2_s": {"300 K": 9.2, "600 K": 15, "900 K": 16}, "doping_at_that_power_factor_per_cm3": {"300 K": 3e+20, "600 K": 5e+20, "900 K": 6e+20}, "seebeck_coefficient_at_that_power_factor_microvolt_per_K": {"300 K": -152, "600 K": -182, "900 K": -194}, "gap_of_these_bands_eV": 3.82}, "structure": {"cell": {"a": 6.512, "b": 14.204, "c": 6.12, "beta": 109.98}, "sites": [["Sr", "4e", 0.1889, 0.1032, 0.3043], ["B", "4e", 0.2709, 0.7278, 0.8202], ["B", "4e", 0.4657, 0.5839, 0.5689], ["S", "4e", 0.0857, 0.7389, 0.0062], ["S", "4e", 0.2673, 0.0075, 0.8563], ["S", "4e", 0.3708, 0.5998, 0.8301], ["S", "4e", 0.4724, 0.1957, 0.0609]], "relaxed_in": "r²SCAN", "starting_structure": "a measured one from the Crystallography Open Database"}, "ground_state": {"method": "r²SCAN", "program": "dft", "energy_above_hull_meV_per_atom": 0, "magnetic_order": "none"}, "notes_on_the_results": {"notes": ["The bands are r²SCAN's, corrected by a fit to HSE06's own levels at 36 k-points. Near the edges the fit misses a point that is left out of it by about 3 meV, on average.", "The bands have a gap of 3.82 eV, against a gap of 3.12 eV in r²SCAN with spin–orbit coupling.", "The sums count the calculated bands' states within 1.2 eV of the band edges, with BoltzTraP2's limit on the Fermi function's argument (fd._FD_XMAX) set to 60. For the second set, our script finds the mean squared velocity at each energy in bins of 0.005 meV, on up to eight randomly shifted k-meshes.", "BoltzTraP2 interpolated the bands from 693 k-points that symmetry leaves distinct, and misses further points near the edges by about 1 meV. The crystal's lattice planes lie up to 14.2 Å apart, so each k-point near a band edge was put on a line of 16 across the zone, at right angles to those planes. As a check, the sums were repeated with lines of half as many, and with a Fourier series that is smoother from one line to the next, each time with other random shifts. That changes the given tables of Seebeck coefficients and conductivities by 5% or less, with a coefficient's size taken as at least 86 μV/K and at most 500. Any that it changes by over 5%, or doesn't give, is null, as is an axis's coefficient wherever its conductivity is. So is any mass or power factor that rests on one, or itself changes by over 10%, or whose best doping isn't settled."]}, "run_times": {"this_property": ["r²SCAN+SOC single point with band energies, 14 runs (28 atoms, 20 k-points): from 20 s (bands at 5 k-points) to 5.3 min (bands at 79 k-points) on 16 vCPUs, summing to 27 min.", "Gaussian-process model of a hybrid's correction to the bands, 3 runs: 1 to 2 s each on 4 vCPUs (Intel Xeon), summing to 5 s.", "HSE06+SOC single point with band energies, 3 runs (28 atoms, 10 k-points, light settings): from 2.8 min to 3.3 min (both of those: bands at 9 k-points) on 32 vCPUs (AMD EPYC), summing to 9.0 min.", "BoltzTraP2, band interpolation and Boltzmann transport, 3 runs (28 atoms, 18 bands): from 21 s (375 irreducible k-points) to 30 s (693 irreducible k-points) on 4 vCPUs (Intel Xeon), summing to 80 s.", "Together these used 12 vCPU-hours."]}}